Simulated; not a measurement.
{"formula": "Sc2PdAg", "space_group": "Fm-3m", "property": "relaxed structure and formation energy", "method": {"name": "r²SCAN", "program": "dft", "known_error": "On alloys and other crystals with few anions or none in our tests, it missed measured formation enthalpies by 0.05 eV per atom and volumes by 1.5% on average. Its competing phases and elements may have used any of our builds. Put on one zero, their energies agreed within 0.13 meV per atom in nine of ten, but about one magnetic run in fifty ended in another state."}, "notes": ["A learned potential took the relaxation's first steps, and DFT finished it. No distortion of lower symmetry was looked for, except any that an order of spins or orbitals brings, so the crystal may be unstable against one.", "The hull is built from a list of measured and predicted phases of these elements, in the same method. Most of those were relaxed by a learned potential and then loosely by DFT, which in a few left the potential's cell as it was.", "In our tests the cohesive energies of 22 transition metals missed by 0.4 eV per atom on average, and a compound carries its elements' errors in proportion.", "The states at the Fermi level are averaged over about 0.1 eV.", "The formation energy is relative to hcp Sc (ferromagnetic in r²SCAN, unlike the real metal; the moments lower that metal by about 40 meV per Sc atom), fcc Pd (ferromagnetic in r²SCAN, unlike the real metal; the moments lower that metal by about 10 meV per Pd atom) and fcc Ag."], "values": {"formation_energy_eV_per_atom": -0.575, "energy_above_hull_meV_per_atom": 13, "cohesive_energy_eV_per_atom": 4.33, "band_gap_eV": 0.0, "states_at_fermi_level_per_eV_per_atom": 0.71, "unenhanced_sommerfeld_coefficient_mJ_per_K2_per_mol_of_atoms": 1.68, "density_g_per_cm3": 6.7, "volume_Å3_per_atom": 18.84, "magnetic_order": "none", "dimensions_of_bonding": 3, "is_polar": false, "nearest_neighbours_Å": {"Sc–Ag": 2.9, "Sc–Pd": 2.9}, "neighbours": {"Sc": "4 Ag at 2.90 Å, 4 Pd at 2.90 Å and 6 Sc at 3.35 Å", "Pd": "8 Sc at 2.90 Å and 6 Ag at 3.35 Å", "Ag": "8 Sc at 2.90 Å and 6 Pd at 3.35 Å"}, "lowest_mixture_of_other_formulas": [{"formula": "Sc3Pd2Ag", "space_group": "P4/mmm", "share_of_atoms": 0.75, "formation_energy_eV_per_atom": -0.695, "structure_is_by_analogy": true}, {"formula": "ScAg", "space_group": "Pm-3m", "share_of_atoms": 0.25, "formation_energy_eV_per_atom": -0.266, "structure_is_from": "the Materials Project"}], "energy_above_that_mixture_meV_per_atom": 13}, "structure": {"cell": {"a": 6.705}, "sites": [["Sc", "8c", 0.25, 0.25, 0.25], ["Pd", "4a", 0, 0, 0], ["Ag", "4b", 0.5, 0.5, 0.5]], "relaxed_in": "r²SCAN", "before_relaxation": {"source": "a calculated one from the Alexandria database", "space_group": "Fm-3m", "cell": {"a": 6.741}, "sites": [["Sc", "8c", 0.25, 0.25, 0.25], ["Pd", "4a", 0, 0, 0], ["Ag", "4b", 0.5, 0.5, 0.5]]}}, "notes_on_the_results": {"notes": ["Another structure of this formula, one from Alexandria in space group P4/mmm, lies 10 meV per atom below the crystal. That structure has a formation energy of −0.585 eV per atom and 18.9 Å³ per atom, and is listed with 4 atoms in its primitive cell. On its own mesh of k-points, that structure's gap is zero in r²SCAN.", "The relaxed crystal is itself among the listed phases, one built by analogy.", "No lower state came from starting with parallel or opposed spins."]}, "run_times": {"relaxation_and_ground_state": ["The learned potential PET-MAD, first guess at the structure, which DFT may not use (4 atoms): 11 s on 4 vCPUs (Intel Xeon).", "r²SCAN single point, 11 runs: from 3 s (4 atoms, 432 k-points, spin-polarised, light settings) to 17 s (8 atoms, 256 k-points, spin-polarised, light settings) on 4 vCPUs, summing to 83 s.", "r²SCAN relaxation, 2 runs (4 atoms, 4 steps): 9 s (8×8×8 k-mesh) and 12 s (14×14×14 k-mesh) on 4 vCPUs (Intel Xeon).", "r²SCAN single point with band energies (4 atoms, 9×9×9 k-mesh, bands at 108 k-points): 8 s on 4 vCPUs (Intel Xeon).", "Together these used 8.2 vCPU-minutes."]}}